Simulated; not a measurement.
{"formula": "VW4Al", "space_group": "C2/m", "property": "optical response and colour of a metal", "method": {"name": "r²SCAN", "program": "dft", "known_error": "In our tests on 21 metals, its reflectance near 633 nm missed the measured one by 4 percentage points in the median, but by 19 to 28 in copper, TiN and AuAl₂, and in an earlier test by 38 in VN."}, "notes": ["The spectrum is that of independent particles, without local fields or spin–orbit coupling. The free electrons' damping isn't calculated, but taken as 0.1 eV. The transitions between bands are smeared by 0.1 eV, and their lifetimes, which would smooth peaks and dips, are left out.", "A reflectance is a flat surface's at normal incidence, and the colour is that of its mirror reflection in daylight. They and ε are means over polarisations. The film is free-standing and has that mean ε, and the sunlight is AM1.5G. The sphere is far smaller than the wavelength, and a value for a range is a mean over photon energy.", "The lowest plasmon is taken as the first energy at which ε₁ rises through zero with an ε₂ under 2, or under 5 if that zero is sharp. The strongest peak of energy loss can lie far higher. Over 8 eV ε₁ often grazes zero, so the plasmon can be many eV wide, and another zero could have counted. Its energy hasn't been tested against measurement."], "structure": {"cell": {"a": 9.333, "b": 4.426, "c": 5.443, "beta": 125.28}, "sites": [["V", "2a", 0, 0, 0], ["W", "4i", 0.3267, 0, 0.4986], ["W", "4i", 0.3402, 0, 0.017], ["Al", "2c", 0, 0, 0.5]], "relaxed_in": "r²SCAN", "starting_structure": "a calculated one from the Alexandria database"}, "values": {"unscreened_plasma_energy_of_free_electrons_eV": 3.88, "least_unscreened_plasma_energy_over_polarisations_eV": 3.41, "polarisation_of_plasmon_and_onset": "in the direction in which the crystal conducts best", "lowest_plasmon_eV": 23.01, "interband_onset_eV": null, "reflectance_percent": {"450 nm": 53, "550 nm": 54, "633 nm": 56, "650 nm": 56}, "permittivity_at_633_nm": {"ε1": 8.8, "ε2": 29}, "interband_ε2": {"0.5 eV": 58, "0.75 eV": 40, "1 eV": 37, "1.25 eV": 30, "1.5 eV": 27, "2 eV": 28, "3 eV": 23, "5 eV": 18}, "colour_CIELAB": {"L*": 79, "a*": 0, "b*": 1, "C*": 1}, "sunlight_absorbed_by_an_opaque_piece_percent": 43, "daylight_through_a_10_nm_film_percent": 16, "width_of_hyperbolic_range_eV": 0.0, "absorption_of_a_small_sphere_in_water_um2_per_um3": {"400 to 700 nm": 8.9, "700 to 1350 nm": 3.8}, "mean_interband_ε2_from_800_to_2500_nm": 37}, "ground_state": {"method": "r²SCAN", "program": "dft", "energy_above_hull_meV_per_atom": 43, "magnetic_order": "none"}, "notes_on_the_results": {"notes": ["The free electrons' plasma energy is 3.88 eV (4.3 nearly perpendicular to the ab plane, 3.9 at 7° from a and 3.4 along b). The plasmon is given for light polarised in the direction in which the crystal conducts best. That polarisation's ε₁ first rises through zero at 0.74 eV, but with an ε₂ of 40 that is too damped to count as a plasmon. The lowest zero that is sharp, or has little loss, is the plasmon at 23.01 eV.", "For light polarised in the direction in which the crystal conducts best, the ε₂ of the transitions between bands is already over 1 at 0.3 eV, the lowest energy that is looked at, so no onset is given. A clear window, in which it stays under 1 just above the plasmon, is looked for only where the plasmon lies under 5 eV.", "At 633 nm, depending on the polarisation, the reflectance runs from 54 to 58%, a contrast of 4 points.", "The absorption of a small sphere of it in water has no strong, clear peak between 0.5 and 5 eV, but rises to 30 μm² per μm³ by 5 eV. The sphere's plasmon needs ε₁ near −3.5 and a small ε₂.", "From 3.62 eV to 4.62 eV, ε₁ is negative for one polarisation and positive for another. But to count as hyperbolic it has to be larger in size than ε₂ in both, and no such range is 0.05 eV wide. Within that stretch it comes nearest at 3.96 eV, where ε is −2.0 + 20i along b and 2.8 + 19i at 13° from c."]}, "run_times": {"this_property": ["r²SCAN single point with independent-particle optics (6 atoms, 640 k-points, 320-point k-mesh for the optics, 91 bands, k·p interpolation between the k-points): 2.1 min on 4 vCPUs (AMD EPYC)."]}}